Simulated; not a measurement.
{"molecule": "RuCp", "what": "How (cyclopentadienyl)ruthenium ionises, takes up an electron and breaks into ions, in the gas", "formula": "C5H5Ru", "ligands": {"Cp": "cyclopentadienyl"}, "about": "Each species is calculated as one molecule in vacuum, in its lowest form found. Molecules are chosen to fill series, and some have never been made.", "series": ["The ions of MCp, in the gas", "The ions of RuX, in the gas", "The ions of RuCp(CO)ₙ, in the gas", "Ions by the loss of Cp from MCp, in the gas", "Ions by the loss of X from RuX, in the gas", "Ions by the loss of Cp from RuCp(CO)ₙ, in the gas"], "method": {"program": "PySCF 2.15.1, with density fitting. Our own code converges most of its orbitals, by direct minimisation, moves the atoms, and does some of its sums in a faster order.", "structures": "Relaxed in ωB97X-D3(BJ) and def2-TZVP (def2-SVP on C and H past 12 atoms), with core potentials beyond Kr, and with diffuse s and p functions for an anion. Differences of its forces gave the harmonic vibrations. Hirshfeld's charges and spins rest on spherical, spin-restricted Hartree–Fock atoms in their ground configurations, with fractional fillings.", "search": "A neutral's shapes, conformers and spins were searched with the learned potential OrbMol-v2, and then with DFT. Each ion was relaxed in its likely spins, first in def2-SVP, from the neutral's structure, from forms that the potential proposed and, with up to 8 atoms, from stretched and bent ones. It's the lowest form that any start reached, even if its bonds changed. Other isomers weren't searched for, and may lie lower.", "energies": "Differences of single points on those structures, with all electrons and scalar relativity (X2C), in x2c-TZVPPall with diffuse s, p and d functions (on H, x2c-TZVPall with a diffuse s). Each electronic state is the lowest found in ωB97X-D3(BJ), and the other methods start from it. Open shells are unrestricted, and so is a singlet where that was found to lower it. The main method is ωB97M-V, whose VV10 term is added after convergence, and B2GP-PLYP is a double hybrid. Each species has the spin that is lowest in ωB97M-V, unless all three other functionals put another lower. PBE0, and r²SCAN more so, tend to spread a hole or an extra electron too widely, which makes such ions too stable. An anion counts only if it holds its electron, in ωB97M-V and at its own structure, since the energy of one that doesn't depends on the basis.", "CCSD(T)": "On BHandHLYP's determinant of the same state, in x2c-QZVPPall with diffuse s to f functions (on H, x2c-TZVPPall with diffuse s and p). The empty orbitals are cut to the natural ones with fillings over about 10⁻⁴, and MP2 adds the rest. The valence is correlated, with the outer core of groups 1 to 12 and the filled d shell of groups 13 and 14. It isn't extrapolated to a complete basis.", "shared_terms": "Every method's value includes the same spin–orbit shift, from two-component X2C with Boettger's screening, in a split-valence basis, with 30% exact and 70% non-collinear Slater exchange, whose spin part is scaled where a transition metal's spin would otherwise change. In tests that scaling itself lowered a state by up to 0.14 eV (2% of an ionisation energy), and which states had it isn't recorded. The shift can also miss much of a degenerate level's lowering, which matters most in small radicals of heavy metals. Adiabatic values and thresholds are for 0 K, with the same unscaled zero-point energies. Vertical ones have none. An affinity is positive where the anion lies below the neutral.", "neutrals_whose_search_was_refined_in_PBE0-D3(BJ)_in_dft": ["RuCp", "Cp"]}, "checks_against_measurements": ["On 24 measured vertical ionisation energies of transition metals' compounds (d⁰ and d¹⁰ halides and oxides, metallocenes and two carbonyls), ωB97M-V is off by a mean of 0.22 eV (2.3%), which passes the limit of 5% that was set beforehand, as do its trends. Its mean signed error is -0.7%, and its largest is 0.64 eV. Its differences between related molecules are 32% off, and 27 of the 30 that are clearly not zero have the right sign. The other methods' mean errors are PBE0-D3(BJ) 3.5% on 24, r²SCAN-D4 4.2% on 24, B2GP-PLYP-D3(BJ) 4.2% on 24, CCSD(T) 1.6% on 16.", "On 23 measured adiabatic ionisation energies of transition metals' compounds (small oxides, carbonyls, Cp compounds and three monofluorides), ωB97M-V is off by a mean of 0.22 eV (2.9%), which passes the limit of 5% that was set beforehand, as do its trends. It had no case like this one, so this counts as unchecked.", "On 36 measured adiabatic electron affinities of transition metals' compounds (mostly oxides and carbonyls, with only two halides), ωB97M-V is off by a mean of 0.20 eV (9.8%), which passes the limit of 12% that was set beforehand, as do its trends. It had no case like this one, so this counts as unchecked.", "On 14 measured vertical detachment energies (two thirds of them of metal halides' closed-shell anions), ωB97M-V is off by a mean of 0.13 eV (2.7%), but that is too few to judge. It gave no value for 1 more. Its mean signed error is -2.0%, and its largest is 0.22 eV. Its differences between related molecules are 17% off, and 5 of the 5 that are clearly not zero have the right sign. The other methods' mean errors are PBE0-D3(BJ) 11.1% on 14, r²SCAN-D4 15.0% on 14, B2GP-PLYP-D3(BJ) 5.4% on 14, CCSD(T) 1.2% on 14.", "On 16 measured thresholds of dissociative ionisation (of halomethanes, three hydrides and three carbonyls), ωB97M-V is off by a mean of 0.25 eV (2.1%), which passes the limit of 3% that was set beforehand, as do its trends. It had no case like this one, so this counts as unchecked.", "Vertical affinities and the other thresholds have no check of their own."], "check_of_the_search": "120 of these molecules, of up to 25 atoms, were drawn at random and calculated again from other starts, with twice the search. Of 63 main-group ones, 59 kept their ionisation energies and adiabatic affinity within 0.05 eV (about 0.5% of an ionisation energy), and in 1 a value changed by over 0.2 eV or only one search found the ion. Of 57 with a transition metal, 54 kept their ionisation energies and adiabatic affinity within 0.05 eV (about 0.5% of an ionisation energy), and in none a value changed by over 0.2 eV or only one search found the ion.", "check_in_a_second_code": "Psi4 1.11 repeated ωB97M-V's single points for 56 small molecules drawn at random, from its own first guess and with no search for the electronic state. Of 99 adiabatic ionisation energies and affinities, 88 agree within 0.02 eV (about 0.2% of an ionisation energy, or 1% of an affinity), and 9 differ by over 0.1 eV. In 8 of those Psi4's total energies are the higher, as they would be if it stopped in a higher state. The median difference is 0.3 meV. ", "doubts": ["One determinant may give only part of the spin–orbit lowering of the free Ru, so thresholds that produce it may be too high.", "One determinant may give only part of the spin–orbit lowering of the free Ru⁺, so thresholds that produce it may be too high.", "One determinant may give only part of the spin–orbit lowering of the free Ru⁻, so thresholds that produce it may be too high.", "Some of these results are doubtful; see the notes after them."], "ionisation": {"vertical_ionisation_energy": {"eV": {"ωB97M-V": 5.72, "PBE0-D3(BJ)": 5.76, "r²SCAN-D4": 5.75, "B2GP-PLYP-D3(BJ)": 5.61, "CCSD(T)": 5.64}, "agreement": "They agree on its sign, and span 0.15 eV (3% of ωB97M-V's).", "of_which_eV": {"spin–orbit": 0.02}}, "adiabatic_ionisation_energy": {"eV": {"ωB97M-V": 5.74, "PBE0-D3(BJ)": 5.73, "r²SCAN-D4": 5.74, "B2GP-PLYP-D3(BJ)": 5.6, "CCSD(T)": 5.65}, "agreement": "They agree on its sign, and span 0.14 eV (2% of ωB97M-V's).", "of_which_eV": {"zero-point": 0.1, "spin–orbit": 0.02}}, "the_ion's_relaxation_from_the_neutral's_structure_in_ωB97M-V_eV": -0.09, "the_orbital_that_is_emptied_in_ωB97M-V": {"percent_on": {"Ru 4d": 59, "C 2p": 36, "beyond the free atoms' filled and partly filled shells": 5}, "rms_radius_Å": 1.7, "without_that_electron_it_is_a": "singlet"}}, "attachment": {"vertical_electron_affinity": {"eV": {"ωB97M-V": 0.32, "PBE0-D3(BJ)": 0.47, "r²SCAN-D4": 0.61, "B2GP-PLYP-D3(BJ)": 0.48, "CCSD(T)": 0.59}, "agreement": "They agree on its sign, and span 0.29 eV (91% of ωB97M-V's).", "of_which_eV": {"spin–orbit": 0.0}}, "adiabatic_electron_affinity": {"eV": {"ωB97M-V": 0.48, "r²SCAN-D4": 0.7, "B2GP-PLYP-D3(BJ)": 0.39}, "of_which_eV": {"zero-point": 0.02, "spin–orbit": 0.0}}, "anion's_vertical_detachment_energy": {"eV": {"ωB97M-V": 0.73, "PBE0-D3(BJ)": 0.87, "r²SCAN-D4": 1.05, "B2GP-PLYP-D3(BJ)": 0.88, "CCSD(T)": 1.03}, "agreement": "They agree on its sign, and span 0.32 eV (44% of ωB97M-V's).", "of_which_eV": {"spin–orbit": -0.02}}, "the_ion's_relaxation_from_the_neutral's_structure_in_ωB97M-V_eV": -0.15, "the_extra_electron's_orbital_in_the_relaxed_anion_in_ωB97M-V": {"percent_on": {"Ru 5s": 83, "beyond the free atoms' filled and partly filled shells": 10}, "rms_radius_Å": 2.4, "without_that_electron_it_is_a": "quartet"}}, "breaking": {"a_threshold_is": "The least energy that an electron has to bring, for two parts at rest in their lowest forms. An ion can appear later than that, since no barrier or rate of breaking is calculated, and attachment happens only at the molecule's resonances, which aren't calculated either. A negative threshold means that the step gives out energy. To break a bond into neutrals or an ion pair, an electron usually has to excite the molecule first, which can take several eV more than the energy given. Only the breaks that are listed were calculated, and another, such as one within a ligand or the loss of H2 or HX, may need less.", "breaks": [{"parts": [{"species": "Ru", "name": "ruthenium atom", "spins": {"Ru": "quintet", "Ru⁺": "quartet", "Ru⁻": "quartet"}, "in_ωB97M-V_eV": {"adiabatic ionisation energy": 6.88, "adiabatic electron affinity": 0.95}}, {"species": "Cp", "name": "cyclopentadienyl radical", "spins": {"Cp": "doublet", "Cp⁺": "triplet", "Cp⁻": "singlet"}, "in_ωB97M-V_eV": {"adiabatic ionisation energy": 8.32, "adiabatic electron affinity": 1.78}}], "thresholds": [{"bond dissociation energy at 0 K": "RuCp → Ru + Cp", "eV": {"ωB97M-V": 3.33, "PBE0-D3(BJ)": 3.08, "r²SCAN-D4": 3.12, "B2GP-PLYP-D3(BJ)": 3.43, "CCSD(T)": 3.41}, "agreement": "They agree on its sign, and span 0.35 eV (11% of ωB97M-V's).", "of_which_eV": {"zero-point": -0.1, "spin–orbit": -0.01}}, {"dissociative ionisation": "e⁻ + RuCp → Ru⁺ + Cp + 2 e⁻", "eV": {"ωB97M-V": 10.21, "PBE0-D3(BJ)": 10.39, "r²SCAN-D4": 10.63, "B2GP-PLYP-D3(BJ)": 10.58, "CCSD(T)": 10.62}, "agreement": "They agree on its sign, and span 0.42 eV (4% of ωB97M-V's).", "of_which_eV": {"zero-point": -0.1, "spin–orbit": -0.16}, "dissociation_energy_of_RuCp⁺_into_these_in_ωB97M-V_eV": 4.47}, {"dissociative ionisation": "e⁻ + RuCp → Ru + Cp⁺ + 2 e⁻", "eV": {"ωB97M-V": 11.64, "PBE0-D3(BJ)": 11.33, "r²SCAN-D4": 11.31, "B2GP-PLYP-D3(BJ)": 11.61, "CCSD(T)": 11.8}, "agreement": "They agree on its sign, and span 0.49 eV (4% of ωB97M-V's).", "of_which_eV": {"zero-point": -0.02, "spin–orbit": -0.01}, "dissociation_energy_of_RuCp⁺_into_these_in_ωB97M-V_eV": 5.91}, {"dissociative attachment": "e⁻ + RuCp → Ru⁻ + Cp", "eV": {"ωB97M-V": 2.38, "PBE0-D3(BJ)": 2.31, "r²SCAN-D4": 2.28, "B2GP-PLYP-D3(BJ)": 2.57, "CCSD(T)": 2.38}, "agreement": "They agree on its sign, and span 0.29 eV (12% of ωB97M-V's).", "of_which_eV": {"zero-point": -0.1, "spin–orbit": -0.01}, "dissociation_energy_of_RuCp⁻_into_these_in_ωB97M-V_eV": 2.86}, {"dissociative attachment": "e⁻ + RuCp → Ru + Cp⁻", "eV": {"ωB97M-V": 1.54, "PBE0-D3(BJ)": 1.35, "r²SCAN-D4": 1.43, "B2GP-PLYP-D3(BJ)": 1.59, "CCSD(T)": 1.6}, "agreement": "They agree on its sign, and span 0.25 eV (16% of ωB97M-V's).", "of_which_eV": {"zero-point": -0.1, "spin–orbit": -0.01}, "dissociation_energy_of_RuCp⁻_into_these_in_ωB97M-V_eV": 2.02}, {"ion pair": "e⁻ + RuCp → Ru⁺ + Cp⁻ + e⁻", "eV": {"ωB97M-V": 8.42, "PBE0-D3(BJ)": 8.66, "r²SCAN-D4": 8.94, "B2GP-PLYP-D3(BJ)": 8.74, "CCSD(T)": 8.81}, "agreement": "They agree on its sign, and span 0.52 eV (6% of ωB97M-V's).", "of_which_eV": {"zero-point": -0.1, "spin–orbit": -0.16}}]}], "notes": ["In ωB97M-V the lowest dissociative ionisation here is e⁻ + RuCp → Ru⁺ + Cp + 2 e⁻, at 10.21 eV. It's the lowest in the other methods too.", "In ωB97M-V the lowest dissociative attachment here is e⁻ + RuCp → Ru + Cp⁻, at 1.54 eV. It's the lowest in the other methods too."]}, "structures": [{"species": "RuCp", "spin": "doublet", "⟨S²⟩_in_ωB97M-V": 0.76, "spins_relaxed": ["doublet", "quartet"], "electronic_energies_of_other_low_spins_over_this_one_eV": {"quartet": {"ωB97M-V": 0.24, "PBE0-D3(BJ)": 0.26, "r²SCAN-D4": 0.28, "B2GP-PLYP-D3(BJ)": 0.43}}, "in_ωB97X-D3(BJ)": {"parts": [{"part": "Ru", "count": 1, "Hirshfeld_charge_e": 0.29, "Hirshfeld_spin": 0.86}, {"part": "Cp", "count": 1, "distances_Å": {"Ru–C": [2.094, 2.121, 2.129, 2.169, 2.174]}, "Hirshfeld_charge_e": -0.29, "Hirshfeld_spin": 0.14}], "zero_point_energy_eV": 2.238, "atoms_Å": "Ru 0.000 0.000 0.000; C -0.900 1.963 -0.245; C 0.057 1.962 0.804; C 1.355 1.623 0.247; C 1.199 1.399 -1.144; C -0.209 1.519 -1.427; H -1.944 2.224 -0.171; H -0.129 2.221 1.836; H 2.282 1.590 0.800; H 1.977 1.166 -1.855; H -0.662 1.387 -2.400"}}, {"species": "RuCp⁺", "spin": "singlet", "spins_relaxed": ["singlet", "triplet", "quintet"], "starts_relaxed": {"by the learned potential": 26, "by DFT": 4}, "in_ωB97X-D3(BJ)": {"parts": [{"part": "Ru", "count": 1, "Hirshfeld_charge_e": 0.68}, {"part": "Cp", "count": 1, "distances_Å": {"Ru–C": [2.093, 2.093, 2.093, 2.093, 2.093]}, "Hirshfeld_charge_e": 0.33}], "zero_point_energy_eV": 2.339, "atoms_Å": "Ru 0.000 0.000 0.000; C -0.406 1.534 -1.365; C -0.915 1.881 -0.073; C 0.184 1.907 0.843; C 1.372 1.576 0.118; C 1.008 1.346 -1.246; H -0.991 1.403 -2.264; H -1.952 2.057 0.174; H 0.122 2.106 1.903; H 2.365 1.482 0.535; H 1.677 1.047 -2.041"}}, {"species": "RuCp⁻", "spin": "quintet", "⟨S²⟩_in_ωB97M-V": 6.01, "spins_relaxed": ["singlet", "triplet", "quintet"], "electronic_energies_of_other_low_spins_over_this_one_eV": {"triplet": {"ωB97M-V": 0.14, "PBE0-D3(BJ)": 0.07, "r²SCAN-D4": 0.07, "B2GP-PLYP-D3(BJ)": -0.09}, "singlet": {"ωB97M-V": 0.31, "PBE0-D3(BJ)": 0.29, "r²SCAN-D4": 0.3, "B2GP-PLYP-D3(BJ)": 0.15, "note": "This is a mixture of spins (⟨S²⟩ is 1.00 in ωB97M-V), so the pure singlet's gap may differ much."}}, "starts_relaxed": {"by the learned potential": 42, "by DFT": 6}, "in_ωB97X-D3(BJ)": {"parts": [{"part": "Ru", "count": 1, "Hirshfeld_charge_e": -0.36, "Hirshfeld_spin": 3.64}, {"part": "Cp", "count": 1, "distances_Å": {"Ru–C": [2.331, 2.369, 2.401, 2.466, 2.487]}, "Hirshfeld_charge_e": -0.64, "Hirshfeld_spin": 0.36}], "zero_point_energy_eV": 2.222, "atoms_Å": "Ru 0.000 0.000 0.000; C -0.899 2.286 -0.221; C 0.056 2.348 0.819; C 1.318 1.987 0.285; C 1.146 1.706 -1.101; C -0.234 1.888 -1.411; H -1.957 2.487 -0.122; H -0.148 2.591 1.853; H 2.251 1.953 0.830; H 1.930 1.460 -1.803; H -0.688 1.783 -2.386"}}], "notes_on_the_results": {"doubts": ["ωB97M-V is 0.42 eV from CCSD(T) for e⁻ + RuCp → Ru⁺ + Cp + 2 e⁻ (and over 0.35 eV for 1 more threshold), so the main value is unsure.", "CCSD(T) is unsure, since its triples move it by 0.87 eV for e⁻ + RuCp → Ru⁺ + Cp + 2 e⁻ (and over 0.6 eV for 4 more thresholds).", "The methods disagree on the spin of RuCp⁻: the triplet is lower in B2GP-PLYP-D3(BJ), by up to 0.09 eV. The relaxed RuCp⁻ is taken as the quintet in every method.", "The methods disagree on the spin of RuCp⁻: in CCSD(T) the triplet, at the neutral's structure, is 0.06 eV below the relaxed quintet that is given, in electronic energy."]}, "run_times": ["ωB97X-D3(BJ) relaxations of a neutral species, with its vibrations, and its single points in four functionals and with spin–orbit coupling, and its ions at that structure, its Hartree–Fock orbitals and its dipole in small fields, in PySCF (11 atoms): 1,467 s on 8 vCPUs (AMD EPYC).", "CCSD(T) in a quadruple-zeta basis, in PySCF, 6 runs (11 atoms): 321 to 4,372 s each on 16 vCPUs (AMD EPYC).", "search over the ions' shapes, conformers and spins, with the learned potential OrbMol-v2, 2 runs (10 to 11 atoms): 28 to 46 s each on 4 vCPUs (AMD EPYC).", "ωB97X-D3(BJ) relaxations of a cation, with its vibrations, and its single points in four functionals and with spin–orbit coupling, in PySCF (11 atoms): 508 s on 8 vCPUs (AMD EPYC).", "ωB97X-D3(BJ) relaxations of an anion, with its vibrations, and its single points in four functionals and with spin–orbit coupling, in PySCF (11 atoms): 1,809 s on 8 vCPUs (AMD EPYC).", "ωB97X-D3(BJ) relaxations of a neutral species, with its vibrations, and its single points in four functionals and with spin–orbit coupling, and its ions at that structure, its Hartree–Fock orbitals and its dipole in small fields, in PySCF, 2 runs (1 to 10 atoms): 232 to 519 s each on 4 vCPUs (AMD EPYC).", "CCSD(T) in a quadruple-zeta basis, in PySCF, 3 runs (1 atoms): 30 to 47 s each on 4 vCPUs (AMD EPYC).", "ωB97X-D3(BJ) relaxations of a cation, with its vibrations, and its single points in four functionals and with spin–orbit coupling, in PySCF, 2 runs (1 to 10 atoms): 106 to 537 s each on 4 vCPUs (AMD EPYC).", "ωB97X-D3(BJ) relaxations of an anion, with its vibrations, and its single points in four functionals and with spin–orbit coupling, in PySCF, 2 runs (1 to 10 atoms): 84 to 441 s each on 4 vCPUs (AMD EPYC).", "CCSD(T) in a quadruple-zeta basis, in PySCF, 3 runs (10 atoms): 145 to 487 s each on 8 vCPUs (AMD EPYC, Intel Xeon)."]}